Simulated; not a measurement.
{"formula": "NaHg6Tl", "space_group": "P4/mmm", "property": "Bader charges", "method": {"name": "r²SCAN, with Bader's analysis of the density", "program": "our DFT code", "known_error": "In our tests on over 100 crystals, our DFT code's and VASP's mean charges of an element differed by 0.01 e in the median, and by about 0.3 e at most, in perchlorates, where our DFT code's match a calculation with all the electrons."}, "notes": ["A Bader charge is not an oxidation state: in a salt it's usually smaller, and in an alloy it also counts how the atoms share the space.", "Our own script averages the atoms' charges, and gives any maximum of the density on a bond between two like atoms of a non-metal or metalloid to those atoms.", "Electrons between the atoms, as in an electride, count as an atom's unless the density has a maximum there.", "The values leave out spin–orbit coupling."], "values": {"mean_charges_e": {"Na": 0.83, "Hg": -0.19, "Tl": 0.31}, "mean_basin_volumes_Å3": {"Na": 9.6, "Hg": 28.7, "Tl": 26.6}}, "structure": {"cell": {"a": 6.791, "c": 4.522}, "sites": [["Na", "1a", 0, 0, 0], ["Hg", "2f", 0, 0.5, 0], ["Hg", "4k", 0.2398, 0.2398, 0.5], ["Tl", "1c", 0.5, 0.5, 0]], "relaxed_in": "r²SCAN", "starting_structure": "a calculated one from the Alexandria database"}, "ground_state": {"method": "r²SCAN", "program": "our DFT code", "energy_above_hull_meV_per_atom": 8, "magnetic_order": "none"}, "run_times": {"this_property": ["Our DFT code, r²SCAN single point with Bader charges (8 atoms, 400 k-points): 25 s on 4 vCPUs (Intel Xeon)."]}}